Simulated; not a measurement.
{"formula": "Hf6In2N", "space_group": "Fm-3m", "property": "Bader charges", "method": {"name": "r²SCAN, with Bader's analysis of the density", "program": "our DFT code", "known_error": "In our tests on over 100 crystals, our DFT code's and VASP's mean charges of an element differed by 0.01 e in the median, and by about 0.3 e at most, in perchlorates, where our DFT code's match a calculation with all the electrons."}, "notes": ["A Bader charge is not an oxidation state: in a salt it's usually smaller, and in an alloy it also counts how the atoms share the space.", "Our own script averages the atoms' charges, and gives any maximum of the density on a bond between two like atoms of a non-metal or metalloid to those atoms.", "Electrons between the atoms, as in an electride, count as an atom's unless the density has a maximum there.", "The values leave out spin–orbit coupling."], "structure": {"cell": {"a": 8.884}, "sites": [["Hf", "24e", 0.2553, 0, 0], ["In", "8c", 0.25, 0.25, 0.25], ["N", "4a", 0, 0, 0]], "relaxed_in": "r²SCAN", "starting_structure": "a calculated one from the Alexandria database"}, "values": {"mean_charges_e": {"Hf": 0.78, "In": -1.32, "N": -2.06}, "mean_basin_volumes_Å3": {"Hf": 18.2, "In": 26.8, "N": 12.4}}, "ground_state": {"method": "r²SCAN", "program": "our DFT code", "energy_above_hull_meV_per_atom": 71, "magnetic_order": "none"}, "run_times": {"this_property": ["Our DFT code, r²SCAN single point with Bader charges (9 atoms, 8×8×8 k-mesh): 21 s on 4 vCPUs (AMD EPYC)."]}}